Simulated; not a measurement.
{"material": "amorphous SiO₂/largely crystalline HfO₂ with an oxide layer of 75% Eu and 25% Rb", "family": "dipole layers between amorphous silica and largely crystalline hafnia", "design": {"dopant": "Rb", "codopant": "Eu", "share": 75}, "added_cations_1e14_per_cm2": {"Eu": 5.44, "Rb": 1.81}, "method": "Learned potentials made this structure. NEP89 quenched the two films, and PET-MAD relaxed them, and then, with every mass set to 25 u, melted the middle of the stack at 5000 K, held it at 3200 K for 4.5 ps, cooled it to 1400 K in 9 ps and then to 100 K, and relaxed it. r²SCAN in VASP at 420 eV (PAW, Γ point, dipole correction) then relaxed it for up to 12 steps, towards 0.12 eV/Å. Atoms tagged 0 stayed where the potentials put them, and those tagged 2 moved as one body. A threshold shift is the vacuum step of a blank, which is the same stack with a layer of HfO₂, less this stack's. The learned potential is poor for open 4f shells, so it melted Y in place of Eu, and only the DFT relaxation tells the two apart. There Eu is trivalent, with its 4f electrons held in the core, so their levels are left out of the gap. Our DFT code has no PAW file of Eu, Gd or Yb with 4f in the core, so VASP calculated these cells. The undoped ones are our DFT code's.", "check_against_measurements": "This method missed its check: for six elements, differences between mean shifts were 0.32 V off, where 0.25 was allowed and predicting no change gives 0.44. That supports a large change's direction, and not its size. The other quantities are unchecked. No measured shift was compared for Eu. No measured shift was compared for Rb.", "limits": "There is no silicon channel, gate metal or fixed charge, and the layer was put at the interface by hand. The potentials have no explicit long-range electrostatics. PET-MAD's energies favour large dipoles more than r²SCAN's do, so it probably exaggerates differences between layers. The slab's free faces can set its gap. The melt's height is fixed by an assumed volume for each oxide, which the added thickness mostly repeats.", "note": "This is one small glass. Its step scatters from glass to glass by 0.6 to 1.2 V, depending on the layer, so only the mean of many is a prediction. A state's shares are of its weight inside VASP's PAW spheres, and another division would give other shares.", "zero_of_the_shifts": "The blank only adds HfO₂ to HfO₂, which should shift nothing, yet its vacuum step lies 0.26 ± 0.05 V from that of the stack with no layer, for an unknown cause. So the zero of these shifts is unsure by about that much, and those from the blank were mostly more negative than the measured ones.", "threshold_shift_of_all_cells_V": {"mean": -0.809, "standard_error": 0.083, "cells": 127, "mean_from_the_stack_with_no_layer": -0.547}, "r2SCAN": {"vacuum_step_hafnia_less_silica_eV": -0.102, "slab_gap_eV": 3.73, "highest_filled_state_shares": {"Si": 0.0, "O": 0.78, "Hf": 0.01, "Eu": 0.21, "Rb": 0.0}, "lowest_empty_state_shares": {"Si": 0.42, "O": 0.53, "Hf": 0.0, "Eu": 0.05, "Rb": 0.01}, "threshold_shift_V": -1.426, "largest_force_left_eV_per_angstrom": 0.1, "dopants": {"Eu": {"effective_coordination_number": 5.06, "oxygen_bond_angstrom": 2.291, "share_of_its_oxygens_on_Si": 0.27, "share_of_its_oxygens_on_Hf": 0.59}, "Rb": {"effective_coordination_number": 6.44, "oxygen_bond_angstrom": 3.011, "share_of_its_oxygens_on_Si": 0.53, "share_of_its_oxygens_on_Hf": 0.4}}, "Si_O_Si_bridges": 46, "oxygens_on_one_Si": 4, "O_O_bonds": 0}, "structure_from_the_learned_potentials": {"cell_angstrom": [10.5, 10.5, 29.0], "elements": "Si O O O O O O O O O Si O Si O O Si Si Si O O O O Si O O O O O Si O O Si O O O Si Si O O O O O O O O Si O Si O O Si Si Si O Si Si Si Si O O Si O O Si O O O Si O O Si O O O Hf Hf Hf O O Hf Hf O O O O Hf O O O Hf O O Hf O O O Hf O O Hf Hf Hf O Hf O O O O Hf O Hf O O O Hf Hf O O O O Hf O Hf O Hf O O O O Hf O O O O O O O Hf O O O O Hf Hf Eu O O Rb Eu Eu Eu O Rb O Eu O O O O O Eu O", "tags": "101111111000101100001001001001001111110001001000101111111000110011000111211211111111222211121212121221211221222221112122212122121222112111211222111111111111111111", "positions_angstrom": [[6.462, 3.136, 12.287], [1.604, 3.578, 8.438], [8.795, 1.817, 9.332], [3.416, 1.076, 12.068], [6.509, 6.96, 11.73], [8.714, 9.782, 9.673], [8.996, 0.814, 11.77], [6.019, 4.681, 12.557], [4.927, 9.927, 10.707], [5.848, 6.997, 8.8], [1.526, 3.075, 6.904], [8.261, 9.441, 5.173], [9.071, 2.185, 10.862], [1.726, 1.472, 6.839], [9.118, 6.061, 11.923], [1.4, 8.4, 11.581], [8.939, 3.014, 5.82], [4.393, 4.19, 6.846], [9.164, 0.213, 7.296], [5.529, 4.785, 5.788], [3.893, 1.614, 9.499], [5.599, 0.946, 6.002], [9.341, 0.075, 5.679], [2.814, 8.958, 12.104], [7.541, 5.536, 7.358], [2.897, 3.779, 6.241], [2.641, 3.349, 10.912], [0.413, 10.182, 5.417], [8.28, 0.438, 8.617], [1.064, 7.044, 12.433], [4.138, 5.215, 8.079], [7.196, 8.347, 5.806], [0.109, 2.728, 10.778], [8.41, 8.566, 11.86], [2.6, 9.959, 9.724], [4.07, 10.019, 12.133], [2.106, 8.656, 8.915], [7.955, 3.126, 11.576], [1.435, 9.415, 7.657], [3.192, 10.084, 5.769], [8.231, 4.339, 5.116], [0.269, 2.751, 16.335], [5.116, 2.912, 7.542], [6.744, 0.899, 8.332], [8.253, 6.885, 9.66], [7.1, 5.345, 5.798], [7.702, 2.66, 6.843], [7.386, 6.855, 8.302], [3.285, 7.581, 8.629], [7.171, 6.848, 5.118], [1.275, 3.682, 10.076], [4.372, 6.447, 9.071], [3.814, 2.243, 10.981], [7.705, 4.899, 15.228], [4.081, 0.029, 9.459], [8.043, 7.084, 11.27], [9.228, 9.795, 11.23], [1.708, 10.411, 6.4], [7.702, 8.119, 7.335], [9.097, 1.572, 5.028], [5.196, 6.021, 12.034], [4.303, 6.372, 13.284], [4.488, 10.1, 7.998], [6.295, 1.896, 7.14], [1.172, 7.933, 10.018], [5.334, 2.699, 11.214], [5.653, 8.899, 5.823], [4.717, 10.113, 6.389], [10.487, 3.394, 6.33], [4.332, 5.973, 10.629], [0.202, 5.675, 12.024], [0.776, 5.147, 10.577], [4.761, 6.092, 23.972], [1.254, 5.987, 20.317], [5.093, 5.946, 18.155], [6.2, 9.596, 22.445], [0.169, 2.576, 18.332], [0.775, 7.91, 18.609], [2.536, 8.202, 14.938], [7.712, 0.632, 19.802], [2.418, 7.942, 19.779], [6.488, 0.754, 18.278], [6.48, 4.422, 18.264], [3.221, 4.115, 14.878], [2.32, 6.094, 23.921], [0.95, 2.595, 22.44], [10.012, 9.594, 23.972], [5.085, 0.845, 22.154], [3.24, 8.55, 17.935], [5.317, 2.568, 18.515], [8.725, 9.262, 19.249], [10.334, 7.845, 22.157], [5.0, 9.658, 18.392], [5.086, 7.844, 22.159], [6.4, 9.6, 20.331], [10.336, 4.345, 22.156], [0.087, 9.821, 18.488], [2.32, 2.595, 23.913], [6.088, 7.821, 18.333], [8.866, 4.343, 23.549], [6.203, 2.594, 22.45], [7.731, 4.544, 19.808], [10.012, 6.094, 23.972], [7.456, 7.803, 19.833], [3.735, 9.622, 20.091], [5.086, 4.343, 22.158], [2.361, 0.842, 21.958], [9.397, 1.108, 18.879], [0.951, 6.095, 22.446], [2.32, 9.598, 23.919], [3.614, 4.342, 23.546], [7.571, 2.597, 23.928], [7.614, 4.34, 21.965], [0.522, 5.822, 16.071], [2.672, 4.357, 19.855], [2.578, 9.546, 16.237], [7.613, 0.85, 21.965], [3.976, 1.008, 18.262], [7.612, 7.844, 21.964], [4.761, 9.594, 23.969], [3.614, 0.843, 23.544], [4.899, 9.753, 16.378], [6.2, 6.093, 22.448], [4.785, 6.059, 16.279], [3.615, 7.843, 23.547], [7.57, 9.598, 23.919], [3.633, 6.268, 19.542], [2.364, 4.346, 21.96], [1.171, 9.742, 20.304], [8.865, 7.844, 23.548], [10.014, 2.593, 23.969], [10.334, 0.844, 22.154], [9.303, 3.954, 18.764], [1.506, 4.155, 18.226], [4.761, 2.592, 23.972], [1.244, 2.623, 20.304], [3.963, 4.124, 18.183], [2.714, 0.93, 19.91], [7.571, 6.095, 23.921], [2.923, 0.921, 15.391], [6.359, 6.054, 20.354], [2.363, 7.844, 21.963], [0.95, 9.594, 22.444], [8.866, 0.844, 23.548], [9.738, 4.406, 15.168], [8.713, 6.344, 19.358], [0.46, 4.737, 13.294], [0.938, 1.389, 13.52], [0.106, 5.916, 18.26], [2.356, 6.124, 14.556], [5.062, 0.896, 15.001], [3.913, 2.637, 20.175], [6.316, 7.882, 14.81], [6.803, 2.579, 20.166], [5.624, 4.409, 15.048], [5.013, 9.9, 13.377], [0.27, 9.569, 11.717], [0.604, 9.694, 16.608], [6.292, 2.418, 13.702], [1.463, 0.946, 18.302], [2.739, 2.92, 16.474], [5.178, 2.635, 16.417]]}, "structure_after_r2SCAN": {"cell_angstrom": [10.5, 10.5, 29.0], "elements": "Si O O O O O O O O O Si O Si O O Si Si Si O O O O Si O O O O O Si O O Si O O O Si Si O O O O O O O O Si O Si O O Si Si Si O Si Si Si Si O O Si O O Si O O O Si O O Si O O O Hf Hf Hf O O Hf Hf O O O O Hf O O O Hf O O Hf O O O Hf O O Hf Hf Hf O Hf O O O O Hf O Hf O O O Hf Hf O O O O Hf O Hf O Hf O O O O Hf O O O O O O O Hf O O O O Hf Hf Eu O O Rb Eu Eu Eu O Rb O Eu O O O O O Eu O", "tags": "101111111000101100001001001001001111110001001000101111111000110011000111211211111111222211121212121221211221222221112122212122121222112111211222111111111111111111", "positions_angstrom": [[6.512, 3.249, 12.244], [1.604, 3.578, 8.438], [8.804, 1.834, 9.3], [3.396, 1.114, 12.045], [6.535, 7.08, 11.648], [8.735, 9.81, 9.682], [8.999, 0.881, 11.757], [6.041, 4.788, 12.429], [4.943, 9.973, 10.711], [5.848, 6.997, 8.8], [1.526, 3.075, 6.904], [8.261, 9.441, 5.173], [9.087, 2.237, 10.821], [1.726, 1.472, 6.839], [9.146, 6.114, 11.887], [1.429, 8.473, 11.581], [8.939, 3.014, 5.82], [4.393, 4.19, 6.846], [9.164, 0.213, 7.296], [5.529, 4.785, 5.788], [3.918, 1.647, 9.492], [5.599, 0.946, 6.002], [9.341, 0.075, 5.679], [2.864, 8.988, 12.09], [7.541, 5.536, 7.358], [2.897, 3.779, 6.241], [2.669, 3.401, 10.891], [0.413, 10.182, 5.417], [8.28, 0.438, 8.617], [1.076, 7.11, 12.42], [4.138, 5.215, 8.079], [7.196, 8.347, 5.806], [0.128, 2.765, 10.742], [8.479, 8.616, 11.866], [2.612, 9.993, 9.707], [4.099, 10.08, 12.152], [2.118, 8.68, 8.915], [7.974, 3.214, 11.476], [1.435, 9.415, 7.657], [3.192, 10.084, 5.769], [8.231, 4.339, 5.116], [0.245, 3.047, 16.405], [5.116, 2.912, 7.542], [6.744, 0.899, 8.332], [8.284, 6.918, 9.634], [7.1, 5.345, 5.798], [7.702, 2.66, 6.843], [7.386, 6.855, 8.302], [3.284, 7.599, 8.599], [7.171, 6.848, 5.118], [1.296, 3.723, 10.071], [4.362, 6.467, 9.06], [3.83, 2.282, 10.975], [7.7, 5.342, 15.195], [4.098, 0.059, 9.46], [8.083, 7.153, 11.246], [9.267, 9.862, 11.237], [1.708, 10.411, 6.4], [7.702, 8.119, 7.335], [9.097, 1.572, 5.028], [5.235, 6.153, 12.001], [4.434, 6.521, 13.308], [4.488, 10.1, 7.998], [6.295, 1.896, 7.14], [1.183, 7.981, 10.027], [5.35, 2.706, 11.25], [5.653, 8.899, 5.823], [4.717, 10.113, 6.389], [10.487, 3.394, 6.33], [4.307, 6.07, 10.636], [0.229, 5.729, 11.993], [0.804, 5.201, 10.542], [4.835, 6.464, 23.958], [1.328, 6.352, 20.314], [5.134, 6.289, 18.163], [6.274, 9.967, 22.432], [0.209, 2.932, 18.407], [0.819, 8.288, 18.646], [2.546, 8.54, 14.913], [7.754, 0.99, 19.799], [2.467, 8.291, 19.792], [6.538, 1.108, 18.275], [6.522, 4.772, 18.265], [3.232, 4.348, 14.874], [2.394, 6.466, 23.907], [1.024, 2.966, 22.426], [10.086, 9.966, 23.958], [5.159, 1.217, 22.14], [3.283, 8.885, 17.967], [5.367, 2.918, 18.523], [8.748, 9.623, 19.194], [10.408, 8.216, 22.144], [5.052, 10.002, 18.418], [5.16, 8.215, 22.145], [6.458, 9.963, 20.322], [10.41, 4.717, 22.142], [0.131, 10.183, 18.511], [2.394, 2.966, 23.9], [6.124, 8.166, 18.346], [8.94, 4.714, 23.535], [6.277, 2.966, 22.437], [7.756, 4.906, 19.814], [10.086, 6.465, 23.958], [7.498, 8.167, 19.829], [3.792, 9.98, 20.091], [5.16, 4.714, 22.144], [2.435, 1.213, 21.945], [9.464, 1.46, 18.952], [1.025, 6.466, 22.432], [2.394, 9.969, 23.905], [3.687, 4.713, 23.533], [7.645, 2.968, 23.914], [7.688, 4.711, 21.951], [0.52, 6.132, 15.976], [2.728, 4.722, 19.855], [2.619, 9.826, 16.263], [7.687, 1.221, 21.951], [4.026, 1.351, 18.261], [7.686, 8.215, 21.95], [4.835, 9.965, 23.956], [3.688, 1.214, 23.53], [4.95, 10.013, 16.418], [6.274, 6.464, 22.434], [4.77, 6.391, 16.295], [3.689, 8.214, 23.534], [7.644, 9.969, 23.905], [3.684, 6.625, 19.539], [2.437, 4.717, 21.946], [1.232, 10.114, 20.301], [8.939, 8.215, 23.534], [10.088, 2.964, 23.955], [10.408, 1.215, 22.14], [9.342, 4.294, 18.827], [1.553, 4.499, 18.236], [4.835, 2.963, 23.959], [1.304, 2.988, 20.306], [4.021, 4.478, 18.206], [2.767, 1.279, 19.909], [7.645, 6.467, 23.907], [2.968, 1.154, 15.382], [6.406, 6.423, 20.352], [2.437, 8.215, 21.95], [1.024, 9.966, 22.43], [8.94, 1.215, 23.535], [9.71, 4.644, 15.138], [8.718, 6.697, 19.338], [0.464, 4.759, 13.233], [0.918, 1.521, 13.619], [0.126, 6.28, 18.22], [2.4, 6.4, 14.58], [5.143, 1.136, 15.006], [3.96, 2.986, 20.16], [6.492, 8.14, 14.897], [6.84, 2.936, 20.16], [5.619, 4.722, 15.006], [5.061, 10.037, 13.384], [0.318, 9.663, 11.708], [0.644, 10.029, 16.629], [6.465, 2.615, 13.703], [1.511, 1.31, 18.305], [2.756, 3.148, 16.537], [5.225, 2.945, 16.429]]}, "run_times": ["melt and quench of 2 cells with the learned potential PET-MAD, 64 runs (162 atoms): 2,958 to 5,435 s each on 4 vCPUs (AMD EPYC, Intel Xeon).", "r²SCAN relaxation in VASP, 127 runs (162 atoms): 1,085 to 6,194 s each on 16 vCPUs (AMD EPYC, Intel Xeon).", "HSE06 single point in VASP, 4 runs (162 atoms): 1,265 to 1,934 s each on 16 vCPUs (AMD EPYC, Intel Xeon)."]}